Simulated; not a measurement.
{"material": "amorphous SiO₂/largely crystalline HfO₂ with an oxide layer of 75% Tb and 25% Ca", "family": "dipole layers between amorphous silica and largely crystalline hafnia", "design": {"dopant": "Tb", "codopant": "Ca", "share": 25}, "added_cations_1e14_per_cm2": {"Ca": 1.81, "Tb": 5.44}, "method": "Learned potentials made this structure. NEP89 quenched the two films, and PET-MAD relaxed them, and then, with every mass set to 25 u, melted the middle of the stack at 5000 K, held it at 3200 K for 4.5 ps, cooled it to 1400 K in 9 ps and then to 100 K, and relaxed it. r²SCAN in our DFT code at 500 eV (PAW, Γ point, dipole correction) then relaxed it for up to 12 steps, towards 0.12 eV/Å. Atoms tagged 0 stayed where the potentials put them, and those tagged 2 moved as one body. The undoped stacks' and crystalline oxides' values were calculated beforehand in our DFT code, with the same PAW files. A threshold shift is the vacuum step of a blank, which is the same stack with a layer of HfO₂, less this stack's. The learned potential is poor for open 4f shells, so it melted Y in place of Tb, and only the DFT relaxation tells the two apart. There Tb is trivalent, with its 4f electrons held in the core, so their levels are left out of the gap.", "check_against_measurements": "This method missed its check: for six elements, differences between mean shifts were 0.32 V off, where 0.25 was allowed and predicting no change gives 0.44. That supports a large change's direction, and not its size. The other quantities are unchecked. No measured shift was compared for Ca. No measured shift was compared for Tb.", "limits": "There is no silicon channel, gate metal or fixed charge, and the layer was put at the interface by hand. The potentials have no explicit long-range electrostatics. PET-MAD's energies favour large dipoles more than r²SCAN's do, so it probably exaggerates differences between layers. The slab's free faces can set its gap. The melt's height is fixed by an assumed volume for each oxide, which the added thickness mostly repeats.", "note": "This is one small glass. Its step scatters from glass to glass by 0.6 to 1.2 V, depending on the layer, so only the mean of many is a prediction. A state's shares are as our DFT code divides it among the atoms, and another division would give other shares.", "caution": "Some of these results are doubtful; see the notes after them.", "zero_of_the_shifts": "The blank only adds HfO₂ to HfO₂, which should shift nothing, yet its vacuum step lies 0.26 ± 0.05 V from that of the stack with no layer, for an unknown cause. So the zero of these shifts is unsure by about that much, and those from the blank were mostly more negative than the measured ones.", "threshold_shift_of_all_cells_V": {"mean": -0.544, "standard_error": 0.074, "cells": 127, "mean_from_the_stack_with_no_layer": -0.282}, "r2SCAN": {"vacuum_step_hafnia_less_silica_eV": -1.465, "slab_gap_eV": 3.69, "highest_filled_state_shares": {"O": 0.92, "Si": 0.05, "Hf": 0.0, "Ca": 0.03, "Tb": 0.0}, "lowest_empty_state_shares": {"O": 0.45, "Si": 0.01, "Hf": 0.53, "Ca": 0.0, "Tb": 0.01}, "threshold_shift_V": -0.055, "largest_force_left_eV_per_angstrom": 0.243, "dopants": {"Ca": {"effective_coordination_number": 4.59, "oxygen_bond_angstrom": 2.338, "share_of_its_oxygens_on_Si": 1.0, "share_of_its_oxygens_on_Hf": 0.18}, "Tb": {"effective_coordination_number": 4.87, "oxygen_bond_angstrom": 2.252, "share_of_its_oxygens_on_Si": 0.65, "share_of_its_oxygens_on_Hf": 0.58}}, "Si_O_Si_bridges": 36, "oxygens_on_one_Si": 25, "O_O_bonds": 0}, "structure_from_the_learned_potentials": {"cell_angstrom": [10.5, 10.5, 29.0], "elements": "O Si O Si O O O Si O O Si Si O O Si Si O Si O Si O O O O O O Si O O Si Si O Si O O O O O O O O O Si O Si Si Si Si O O O O O O O O Si Si O O O O Si Si O O Si O O O O Si O O Hf O Hf O O O O O O O Hf Hf O Hf O O O O O O O O O O O Hf O Hf O O O Hf Hf O Hf O Hf O O O O Hf O O O O O Hf Hf Hf O Hf O Hf O O O O O Hf Hf O Hf Hf Hf O Hf O Hf O O O O Ca Tb Ca O Tb O O Tb O O O O Tb O Tb Tb", "tags": "1001101011100111000101100011100111001000000110010111100010001011001111101211211111111112221221112222222121112221222121212221111122212112222111221111111111111111111", "positions_angstrom": [[6.159, 6.35, 12.397], [8.084, 5.656, 6.625], [2.458, 1.23, 7.821], [0.861, 1.068, 12.278], [4.114, 6.295, 9.992], [4.621, 7.228, 5.53], [1.618, 4.43, 12.088], [8.967, 0.831, 7.209], [6.803, 8.352, 10.96], [8.361, 6.178, 10.787], [2.646, 3.3, 11.492], [7.81, 8.662, 6.826], [7.625, 8.585, 8.459], [9.986, 4.831, 13.67], [3.304, 7.069, 11.199], [7.69, 9.271, 9.952], [8.011, 5.58, 8.253], [2.859, 3.557, 5.792], [8.404, 7.239, 6.298], [8.831, 5.94, 17.344], [5.014, 1.647, 7.267], [5.856, 7.862, 15.66], [7.019, 2.219, 12.362], [6.356, 9.006, 6.194], [0.539, 3.223, 7.989], [4.599, 8.04, 7.993], [6.422, 1.3, 11.189], [9.511, 4.101, 9.973], [8.459, 6.304, 15.7], [5.016, 5.669, 5.944], [3.93, 6.607, 8.419], [7.548, 0.322, 10.49], [1.215, 7.351, 9.251], [3.629, 6.486, 12.649], [9.648, 1.973, 6.26], [4.716, 5.544, 7.522], [0.633, 0.532, 10.734], [10.43, 6.488, 8.977], [6.643, 5.344, 5.86], [5.637, 10.237, 8.783], [2.336, 6.854, 8.177], [2.965, 3.714, 7.403], [6.07, 1.26, 8.414], [9.618, 4.531, 16.856], [7.46, 7.061, 11.781], [10.417, 3.417, 6.471], [4.815, 8.59, 6.464], [5.712, 9.165, 16.647], [9.85, 0.458, 8.504], [6.759, 9.404, 17.94], [1.188, 10.182, 13.068], [9.28, 9.094, 10.347], [1.73, 7.076, 10.768], [3.967, 4.629, 5.197], [7.546, 1.38, 7.767], [0.984, 8.976, 9.069], [2.005, 9.945, 14.443], [3.644, 0.997, 6.679], [3.87, 9.921, 6.249], [9.304, 4.615, 6.24], [2.32, 1.832, 12.15], [1.226, 3.705, 5.488], [9.132, 5.536, 9.465], [1.124, 4.922, 13.586], [8.76, 9.914, 6.421], [3.258, 1.998, 5.432], [10.41, 10.031, 9.686], [5.2, 0.366, 11.733], [2.441, 2.942, 9.895], [5.844, 2.094, 9.82], [6.191, 10.5, 15.756], [2.073, 2.758, 8.356], [1.496, 7.923, 20.135], [3.267, 8.998, 21.981], [0.036, 3.742, 18.602], [7.2, 6.357, 17.679], [1.515, 7.884, 22.267], [4.211, 8.961, 17.223], [1.418, 6.398, 14.199], [4.498, 10.252, 19.604], [0.944, 2.757, 17.114], [8.472, 7.551, 20.196], [3.857, 2.49, 17.962], [5.009, 7.685, 19.973], [3.212, 1.394, 19.599], [10.394, 6.692, 19.733], [8.388, 1.752, 15.624], [10.265, 10.471, 23.37], [8.514, 4.068, 23.796], [5.013, 4.068, 23.803], [3.426, 9.189, 14.257], [8.517, 1.262, 23.745], [1.517, 9.322, 23.793], [5.907, 4.809, 19.497], [2.007, 0.726, 15.392], [1.428, 2.3, 20.072], [10.264, 8.998, 21.98], [8.514, 9.32, 23.796], [5.014, 6.511, 23.746], [3.266, 5.218, 23.372], [10.262, 1.221, 21.785], [3.267, 10.467, 23.372], [1.512, 6.512, 23.739], [9.305, 2.486, 19.603], [1.511, 1.264, 23.742], [10.22, 0.772, 19.757], [4.878, 4.901, 13.231], [9.906, 7.25, 17.687], [6.765, 10.469, 23.372], [3.267, 3.748, 21.981], [8.513, 2.632, 22.27], [1.923, 10.355, 19.069], [6.761, 3.749, 21.982], [3.267, 1.221, 21.79], [5.015, 9.319, 23.799], [0.328, 8.973, 17.082], [6.76, 6.472, 21.79], [5.137, 2.157, 20.173], [6.762, 9.0, 21.98], [2.037, 7.91, 17.536], [10.264, 6.47, 21.785], [8.514, 7.884, 22.269], [6.763, 5.217, 23.374], [8.099, 0.165, 16.759], [9.936, 0.122, 17.828], [6.437, 5.785, 15.749], [1.664, 3.815, 14.642], [3.21, 8.672, 19.092], [1.518, 4.07, 23.795], [3.266, 6.471, 21.788], [5.018, 1.262, 23.748], [6.188, 3.949, 16.636], [8.516, 6.509, 23.74], [5.729, 3.209, 18.421], [6.678, 6.602, 19.658], [10.266, 3.746, 21.98], [5.015, 7.881, 22.271], [1.516, 2.632, 22.268], [10.266, 5.218, 23.369], [9.137, 9.169, 15.892], [6.528, 0.322, 19.768], [8.45, 10.434, 20.081], [5.014, 2.631, 22.272], [6.763, 1.223, 21.788], [6.939, 1.545, 18.261], [3.766, 8.63, 11.162], [8.34, 7.706, 12.95], [8.904, 3.627, 11.963], [6.446, 2.386, 14.614], [5.243, 8.776, 12.932], [1.107, 8.761, 15.219], [9.788, 7.32, 14.361], [6.748, 4.53, 14.135], [4.139, 3.778, 11.749], [3.885, 10.401, 10.084], [9.009, 5.304, 18.975], [4.471, 5.734, 15.09], [4.465, 3.044, 14.396], [1.086, 5.177, 19.374], [10.158, 3.036, 15.286], [10.263, 1.996, 12.965], [3.116, 7.427, 15.539], [2.925, 2.59, 15.899]]}, "structure_after_r2SCAN": {"cell_angstrom": [10.5, 10.5, 29.0], "elements": "O Si O Si O O O Si O O Si Si O O Si Si O Si O Si O O O O O O Si O O Si Si O Si O O O O O O O O O Si O Si Si Si Si O O O O O O O O Si Si O O O O Si Si O O Si O O O O Si O O Hf O Hf O O O O O O O Hf Hf O Hf O O O O O O O O O O O Hf O Hf O O O Hf Hf O Hf O Hf O O O O Hf O O O O O Hf Hf Hf O Hf O Hf O O O O O Hf Hf O Hf Hf Hf O Hf O Hf O O O O Ca Tb Ca O Tb O O Tb O O O O Tb O Tb Tb", "tags": "1001101011100111000101100011100111001000000110010111100010001011001111101211211111111112221221112222222121112221222121212221111122212112222111221111111111111111111", "positions_angstrom": [[6.19, 5.895, 11.981], [8.084, 5.656, 6.625], [2.458, 1.23, 7.821], [1.058, 0.888, 12.226], [4.127, 6.296, 9.991], [4.621, 7.228, 5.53], [1.668, 4.289, 12.084], [8.967, 0.831, 7.209], [6.782, 8.261, 10.892], [8.563, 6.281, 10.79], [2.7, 3.204, 11.441], [7.81, 8.662, 6.826], [7.625, 8.585, 8.459], [10.059, 4.579, 13.623], [3.382, 7.046, 11.249], [7.717, 9.207, 9.952], [8.011, 5.58, 8.253], [2.859, 3.557, 5.792], [8.404, 7.239, 6.298], [8.99, 5.507, 17.162], [5.014, 1.647, 7.267], [5.986, 7.447, 15.445], [7.222, 2.173, 12.27], [6.356, 9.006, 6.194], [0.539, 3.223, 7.989], [4.599, 8.04, 7.993], [6.52, 1.284, 11.141], [9.489, 4.078, 9.911], [8.54, 5.93, 15.577], [5.016, 5.669, 5.944], [3.93, 6.607, 8.419], [7.6, 0.257, 10.465], [1.228, 7.349, 9.266], [3.685, 6.367, 12.692], [9.648, 1.973, 6.26], [4.716, 5.544, 7.522], [0.677, 0.475, 10.7], [10.43, 6.488, 8.977], [6.643, 5.344, 5.86], [5.637, 10.237, 8.783], [2.336, 6.854, 8.177], [2.965, 3.714, 7.403], [6.07, 1.26, 8.414], [9.719, 4.078, 16.665], [7.376, 6.908, 11.659], [10.417, 3.417, 6.471], [4.815, 8.59, 6.464], [5.868, 8.752, 16.428], [9.85, 0.458, 8.504], [6.915, 8.957, 17.708], [1.442, 9.999, 12.973], [9.305, 9.053, 10.359], [1.802, 7.109, 10.781], [3.967, 4.629, 5.197], [7.546, 1.38, 7.767], [0.984, 8.976, 9.069], [2.319, 9.967, 14.362], [3.644, 0.997, 6.679], [3.87, 9.921, 6.249], [9.304, 4.615, 6.24], [2.493, 1.675, 12.009], [1.226, 3.705, 5.488], [9.154, 5.534, 9.442], [1.157, 4.858, 13.552], [8.76, 9.914, 6.421], [3.258, 1.998, 5.432], [10.406, 10.008, 9.666], [5.333, 0.37, 11.768], [2.379, 2.948, 9.879], [5.914, 2.094, 9.822], [6.4, 10.028, 15.484], [2.073, 2.758, 8.356], [1.673, 7.384, 19.93], [3.443, 8.379, 21.803], [0.123, 3.269, 18.413], [7.335, 5.857, 17.542], [1.691, 7.265, 22.088], [4.367, 8.555, 17.001], [1.323, 6.417, 13.999], [4.64, 9.651, 19.425], [1.17, 2.408, 16.99], [8.64, 7.004, 20.037], [4.021, 1.954, 17.817], [5.19, 7.08, 19.747], [3.366, 0.778, 19.358], [10.564, 6.168, 19.558], [8.596, 1.359, 15.471], [10.442, 9.852, 23.191], [8.69, 3.449, 23.617], [5.189, 3.449, 23.625], [3.708, 9.163, 14.176], [8.693, 0.643, 23.566], [1.693, 8.703, 23.615], [6.118, 4.21, 19.351], [2.296, 0.931, 14.992], [1.598, 1.631, 19.906], [10.441, 8.379, 21.802], [8.69, 8.701, 23.617], [5.191, 5.892, 23.568], [3.443, 4.599, 23.193], [10.438, 0.602, 21.607], [3.443, 9.848, 23.194], [1.688, 5.893, 23.56], [9.433, 1.988, 19.482], [1.687, 0.645, 23.564], [10.333, 0.276, 19.578], [4.969, 4.695, 13.079], [10.081, 6.785, 17.538], [6.941, 9.85, 23.194], [3.444, 3.129, 21.802], [8.69, 2.014, 22.091], [2.074, 9.718, 18.647], [6.937, 3.13, 21.804], [3.443, 0.602, 21.611], [5.192, 8.7, 23.621], [0.624, 8.556, 17.036], [6.936, 5.853, 21.612], [5.306, 1.537, 19.98], [6.939, 8.381, 21.801], [2.248, 7.279, 17.295], [10.441, 5.851, 21.607], [8.69, 7.265, 22.091], [6.94, 4.598, 23.195], [8.301, -0.246, 16.545], [10.089, -0.28, 17.641], [6.478, 5.407, 15.682], [1.841, 3.919, 14.676], [3.411, 8.05, 18.836], [1.694, 3.451, 23.617], [3.442, 5.852, 21.61], [5.195, 0.643, 23.57], [6.139, 3.449, 16.453], [8.692, 5.89, 23.561], [5.894, 2.635, 18.27], [6.872, 6.006, 19.516], [10.442, 3.127, 21.802], [5.191, 7.262, 22.092], [1.693, 2.013, 22.09], [10.442, 4.599, 23.19], [9.391, 8.744, 15.738], [6.68, -0.249, 19.555], [8.596, 9.882, 19.89], [5.19, 2.012, 22.094], [6.94, 0.604, 21.61], [7.139, 1.029, 18.072], [3.921, 8.573, 11.286], [7.914, 7.578, 13.034], [9.139, 3.428, 11.88], [6.652, 2.194, 14.471], [5.616, 8.914, 13.028], [1.508, 8.894, 15.323], [9.633, 7.126, 14.207], [6.848, 4.364, 14.024], [4.196, 3.69, 11.569], [3.936, 10.34, 10.184], [9.135, 4.819, 18.802], [4.502, 5.319, 15.057], [4.652, 2.771, 14.071], [1.224, 4.623, 19.232], [10.477, 2.604, 15.127], [10.474, 1.796, 12.955], [3.239, 7.186, 15.175], [3.273, 2.709, 15.772]]}, "notes_on_the_results": {"known_limit": "Where our DFT code holds a lanthanide's 4f shell in the core, it uses pslibrary's PAW files with an added f projector. That projector was set by agreement with VASP, so a repeat in VASP isn't wholly independent. "}, "run_times": ["melt and quench of 2 cells with the learned potential PET-MAD, 64 runs (163 atoms): 2,043 to 5,479 s each on 4 vCPUs (AMD EPYC, Intel Xeon).", "r²SCAN relaxation in our DFT code, 127 runs (163 atoms): 131 to 1,026 s each on 16 vCPUs (AMD EPYC, Intel Xeon).", "HSE06 single point in our DFT code, 4 runs (163 atoms): 568 to 912 s each on 16 vCPUs (AMD EPYC, Intel Xeon)."]}